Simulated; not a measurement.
{"formula": "Mo5NiIr4", "space_group": "P4/mmm", "property": "electric field gradients and quadrupole couplings", "method": {"name": "r²SCAN", "program": "dft", "known_error": "In our tests on 74 crystals, none a known magnet or with a U, 83 quadrupole couplings lay typically 10% from the measured ones, but small ones can be far off, and in four salts with nearly degenerate d orbitals Fe's Mössbauer splittings were mostly 1.6 to 3 times too large."}, "notes": ["Spin–orbit coupling is left out, which can move the gradients at and beside Ir. In our tests it moved some heavy elements' by next to nothing, and Bi's in Bi₂Se₃ by over half.", "The gradients are those of the magnetic state, whose order, uneven filling of the orbitals or slight distortion can give a site a gradient or an asymmetry that the structure's symmetry forbids. An NQR line leaves out the hyperfine field of that order, which would split it."], "caution": "Some of these results are doubtful; see the notes after them.", "structure": {"cell": {"a": 2.735, "c": 19.29}, "sites": [["Mo", "1a", 0, 0, 0], ["Mo", "2g", 0, 0, 0.203], ["Mo", "2g", 0, 0, 0.4059], ["Ni", "1d", 0.5, 0.5, 0.5], ["Ir", "2h", 0.5, 0.5, 0.1016], ["Ir", "2h", 0.5, 0.5, 0.3047]], "relaxed_in": "r²SCAN", "starting_structure": "a calculated one from the Alexandria database"}, "values": {"sites": null}, "ground_state": {"method": "r²SCAN", "program": "dft", "energy_above_hull_meV_per_atom": 55, "magnetic_order": "ferromagnetic", "kind_of_order_is_decided_in_this_method": false}, "notes_on_the_results": {"notes": ["The gradients are for atoms at rest. Vzz is the tensor's principal value of largest size, in 10²¹ V/m², and η its asymmetry. C_Q is the size of eQVzz/h, for ¹⁹¹Ir, which has spin 3/2 and Q = +816 mb (Stone, IAEA, INDC(NDS)-0833, 2021). A site's number counts its element's sites in the structure's order. None is given as a value, since a gradient at Ir didn't settle.", "The gradient at Ir1 didn't settle, since its Vzz of about +1.84 changes by 0.51 on a coarser mesh of k-points.", "At Ir2, Vzz = +1.82 along c and η = 0, so ¹⁹¹Ir has C_Q = 35.8 MHz and its NQR line at 17.9 MHz. A coarser mesh of k-points changes it by 18%.", "By Löwdin's projections, Ir2's d orbitals hold 7.85 electrons, and dxy + dx²−y² − (dxz + dyz)/2 − dz² is +0.02, with z along the axis of Vzz. These counts move charge from anions to cations, so they compare only between sites with like neighbours, and to about 0.03 electron. A positive imbalance makes Vzz more positive, but uneven p orbitals, which aren't counted, often outweigh it.", "Vzz at other sites: Mo1 +0.66, Mo2 +0.55, Mo3 +1.95, Ni −3.47.", "At another element's site that isn't called unsure, a coarser mesh of k-points may change the gradient by up to a quarter, or by 0.04 × 10²¹ V/m² where it is small.", "The remaining notes are on the crystal's structure and ground state.", "The magnetic order is undecided, since the lowest states are too close to rank with confidence. DFT often gives a metal weak moments that the real one lacks, so this one's may not be real."]}, "run_times": {"this_property": ["r²SCAN single point with electric field gradients, 2 runs (10 atoms, spin-polarised, 800 eV cutoff): 2.5 min (1,296 k-points) and 4.1 min (2,646 k-points) on 16 vCPUs (AMD EPYC).", "r²SCAN single point (10 atoms, 676 k-points, spin-polarised): 41 s on 16 vCPUs (AMD EPYC).", "Together these used 1.9 vCPU-hours."]}}